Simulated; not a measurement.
{"material": "amorphous SiO₂/largely crystalline HfO₂ with an oxide layer of 75% La and 25% Zr", "family": "dipole layers between amorphous silica and largely crystalline hafnia", "design": {"dopant": "La", "codopant": "Zr", "share": 25}, "added_cations_1e14_per_cm2": {"La": 5.44, "Zr": 1.81}, "method": "Learned potentials made this structure. NEP89 quenched the two films, and PET-MAD relaxed them, and then, with every mass set to 25 u, melted the middle of the stack at 5000 K, held it at 3200 K for 4.5 ps, cooled it to 1400 K in 9 ps and then to 100 K, and relaxed it. r²SCAN at 500 eV (PAW, Γ point, dipole correction) then relaxed it for up to 12 steps, towards 0.12 eV/Å. Atoms tagged 0 stayed where the potentials put them, and those tagged 2 moved as one body. The undoped stacks' and crystalline oxides' values were calculated beforehand in the DFT code, with the same PAW files. A threshold shift is the vacuum step of a blank, which is the same stack with a layer of HfO₂, less this stack's.", "check_against_measurements": "This method missed its check: for six elements, differences between mean shifts were 0.32 V off, where 0.25 was allowed and predicting no change gives 0.44. That supports a large change's direction, and not its size. The other quantities are unchecked. No measured shift was compared for Zr.", "limits": "There is no silicon channel, gate metal or fixed charge, and the layer was put at the interface by hand. The potentials have no explicit long-range electrostatics. PET-MAD's energies favour large dipoles more than r²SCAN's do, so it probably exaggerates differences between layers. The slab's free faces can set its gap. The melt's height is fixed by an assumed volume for each oxide, which the added thickness mostly repeats.", "note": "This is one small glass. Its step scatters from glass to glass by 0.6 to 1.2 V, depending on the layer, so only the mean of many is a prediction. A state's shares are as the DFT code divides it among the atoms, and another division would give other shares.", "zero_of_the_shifts": "The blank only adds HfO₂ to HfO₂, which should shift nothing, yet its vacuum step lies 0.26 ± 0.05 V from that of the stack with no layer, for an unknown cause. So the zero of these shifts is unsure by about that much, and those from the blank were mostly more negative than the measured ones.", "threshold_shift_of_all_cells_V": {"mean": -0.582, "standard_error": 0.071, "cells": 128, "mean_from_the_stack_with_no_layer": -0.317}, "r2SCAN": {"vacuum_step_hafnia_less_silica_eV": -1.435, "slab_gap_eV": 4.011, "highest_filled_state_shares": {"O": 0.94, "Si": 0.0, "Hf": 0.01, "La": 0.04, "Zr": 0.01}, "lowest_empty_state_shares": {"O": 0.39, "Si": 0.0, "Hf": 0.6, "La": 0.0, "Zr": 0.0}, "threshold_shift_V": -0.342, "largest_force_left_eV_per_angstrom": 0.077, "dopants": {"La": {"effective_coordination_number": 5.15, "oxygen_bond_angstrom": 2.406, "share_of_its_oxygens_on_Si": 0.55, "share_of_its_oxygens_on_Hf": 0.62}, "Zr": {"effective_coordination_number": 5.47, "oxygen_bond_angstrom": 2.079, "share_of_its_oxygens_on_Si": 0.45, "share_of_its_oxygens_on_Hf": 0.64}}, "Si_O_Si_bridges": 38, "oxygens_on_one_Si": 20, "O_O_bonds": 0}, "structure_from_the_learned_potentials": {"cell_angstrom": [10.5, 10.5, 30.0], "elements": "O O Si O Si Si Si O O O O Si O O O O O O O Si O Si O Si O Si Si O O Si O Si O O O O O Si O O Si O Si Si O O Si O O O O Si Si O O O Si O Si O O O O O O O O Si O Si Si O O O O O Hf O O Hf Hf Hf O O Hf O O O O O Hf O O Hf Hf Hf Hf O O O O O Hf O Hf O O O Hf O O O O O O O Hf Hf Hf Hf Hf O Hf Hf O O O O O O Hf O O Hf O O O Hf O O Hf O O O La O O Zr La La O O O O La O O Zr La La O O O O O", "tags": "101011100100100101101010100100100100001110111010000001001110011101100010112121111111211222211212121111211221211222221111112121111111211112211111111111111111111111111", "positions_angstrom": [[3.719, 1.285, 10.099], [4.858, 1.587, 7.742], [4.962, 6.879, 9.629], [4.294, 5.002, 6.82], [2.045, 9.755, 14.96], [3.196, 0.718, 11.523], [3.657, 1.119, 18.616], [9.667, 4.363, 6.225], [8.791, 8.791, 8.368], [9.817, 2.884, 11.012], [9.619, 6.216, 7.888], [8.195, 3.984, 6.846], [7.613, 7.002, 11.582], [8.882, 0.385, 5.274], [7.023, 5.058, 6.489], [1.104, 2.279, 13.275], [2.601, 3.229, 6.009], [3.851, 9.739, 11.832], [6.973, 3.304, 13.609], [2.325, 1.642, 6.11], [4.045, 4.674, 13.079], [7.65, 1.052, 6.119], [3.452, 9.098, 14.312], [9.894, 7.629, 8.625], [1.87, 3.415, 15.994], [5.708, 5.776, 7.077], [1.197, 8.036, 6.349], [9.812, 7.779, 12.9], [0.794, 8.129, 7.946], [0.125, 5.529, 6.794], [5.717, 8.118, 10.344], [8.999, 10.402, 8.374], [2.305, 1.253, 7.713], [4.392, 5.83, 10.715], [0.942, 1.291, 5.367], [7.701, 0.554, 7.671], [5.988, 5.991, 8.665], [3.509, 1.893, 8.62], [7.478, 1.921, 11.066], [7.215, 9.588, 12.216], [3.861, 8.45, 12.875], [0.524, 9.231, 5.496], [6.531, 8.229, 11.766], [7.154, 7.855, 16.674], [1.014, 9.998, 13.676], [8.339, 3.732, 8.442], [3.283, 5.603, 11.947], [3.242, 3.494, 8.629], [4.696, 9.592, 7.186], [5.389, 7.23, 6.416], [7.774, 2.646, 6.066], [4.857, 0.524, 6.484], [4.173, 8.086, 7.093], [9.498, 5.421, 11.532], [3.883, 7.493, 8.587], [3.593, 0.827, 5.501], [0.726, 0.8, 12.744], [6.147, 9.16, 16.596], [9.291, 7.037, 11.628], [1.544, 5.079, 7.454], [6.196, 0.616, 5.586], [1.559, 8.634, 15.984], [3.659, 1.7, 12.742], [9.949, 7.528, 10.224], [0.556, 6.672, 5.728], [9.292, 0.429, 9.849], [2.977, 7.167, 12.439], [10.387, 0.167, 5.854], [2.803, 8.039, 6.233], [2.924, 4.26, 7.224], [9.026, 1.468, 11.032], [10.269, 0.291, 7.464], [5.033, 2.737, 21.479], [8.511, 0.958, 21.886], [6.079, 4.506, 22.903], [10.106, 9.455, 19.972], [1.804, 6.253, 23.88], [5.04, 6.23, 21.233], [9.829, 3.208, 16.564], [1.808, 5.997, 19.799], [8.506, 2.524, 15.039], [6.446, 9.898, 18.509], [2.569, 2.735, 22.055], [8.479, 7.991, 21.921], [9.489, 1.004, 23.657], [10.046, 2.817, 19.372], [5.428, 8.187, 19.009], [6.077, 1.006, 22.91], [8.275, 2.754, 24.004], [3.133, 8.004, 23.841], [6.967, 6.259, 22.284], [9.927, 0.945, 15.365], [2.104, 8.019, 19.693], [1.804, 9.75, 23.883], [4.04, 8.011, 22.031], [6.967, 2.755, 22.285], [1.54, 2.796, 20.188], [8.273, 6.248, 24.0], [9.524, 4.043, 14.051], [7.406, 6.394, 20.279], [1.514, 5.145, 17.968], [3.749, 6.172, 18.632], [9.491, 4.504, 23.645], [3.688, 5.833, 16.01], [6.873, 2.904, 18.254], [3.129, 1.002, 23.831], [0.052, 2.746, 22.941], [2.285, 0.742, 15.548], [6.967, 9.756, 22.288], [8.469, 4.586, 21.9], [2.619, 6.338, 21.959], [8.272, 9.75, 24.01], [0.051, 6.252, 22.944], [0.051, 9.75, 22.953], [6.076, 8.006, 22.911], [0.764, 4.499, 24.717], [4.025, 4.469, 21.967], [4.102, 1.003, 22.072], [5.779, 6.111, 18.974], [9.151, 4.549, 19.977], [3.357, 4.395, 17.327], [1.968, 4.871, 11.386], [9.489, 8.004, 23.653], [8.836, 7.953, 19.875], [3.131, 4.506, 23.829], [8.0, 8.326, 18.034], [2.728, 2.399, 18.189], [2.558, 9.647, 21.944], [7.888, 0.962, 18.304], [0.544, 0.622, 18.367], [2.877, 3.239, 14.18], [5.01, 9.756, 21.458], [0.764, 1.004, 24.726], [9.275, 0.963, 19.893], [7.107, 3.17, 16.303], [3.067, 4.314, 20.166], [10.084, 6.44, 19.555], [1.803, 2.751, 23.878], [0.763, 7.999, 24.725], [7.478, 9.723, 20.268], [1.603, 9.966, 19.851], [0.648, 4.529, 20.741], [3.174, 1.079, 20.194], [0.686, 1.078, 20.883], [5.861, 4.878, 14.92], [1.556, 4.806, 13.924], [9.629, 0.718, 12.39], [0.321, 4.153, 12.442], [7.764, 4.235, 10.462], [3.605, 7.957, 17.12], [3.11, 10.153, 18.219], [7.826, 4.667, 18.472], [4.358, 3.299, 15.505], [1.592, 0.572, 11.394], [6.135, 1.285, 12.914], [5.236, 4.133, 18.285], [7.585, 2.766, 20.293], [0.736, 1.707, 16.671], [0.257, 5.158, 15.823], [8.936, 9.459, 14.261], [5.4, 7.878, 12.932], [7.499, 0.785, 14.531], [8.091, 7.564, 15.432], [6.227, 6.547, 17.003], [5.271, 1.186, 18.439]]}, "structure_after_r2SCAN": {"cell_angstrom": [10.5, 10.5, 30.0], "elements": "O O Si O Si Si Si O O O O Si O O O O O O O Si O Si O Si O Si Si O O Si O Si O O O O O Si O O Si O Si Si O O Si O O O O Si Si O O O Si O Si O O O O O O O O Si O Si Si O O O O O Hf O O Hf Hf Hf O O Hf O O O O O Hf O O Hf Hf Hf Hf O O O O O Hf O Hf O O O Hf O O O O O O O Hf Hf Hf Hf Hf O Hf Hf O O O O O O Hf O O Hf O O O Hf O O Hf O O O La O O Zr La La O O O O La O O Zr La La O O O O O", "tags": "101011100100100101101010100100100100001110111010000001001110011101100010112121111111211222211212121111211221211222221111112121111111211112211111111111111111111111111", "positions_angstrom": [[3.738, 1.27, 10.086], [4.858, 1.587, 7.742], [4.968, 6.885, 9.622], [4.294, 5.002, 6.82], [2.038, 9.766, 14.901], [3.18, 0.683, 11.488], [3.621, 1.074, 18.479], [9.667, 4.363, 6.225], [8.791, 8.791, 8.368], [9.809, 2.862, 10.97], [9.619, 6.216, 7.888], [8.195, 3.984, 6.846], [7.614, 6.982, 11.57], [8.882, 0.385, 5.274], [7.023, 5.058, 6.489], [1.095, 2.271, 13.206], [2.601, 3.229, 6.009], [3.829, 9.7, 11.789], [6.965, 3.264, 13.499], [2.325, 1.642, 6.11], [4.04, 4.629, 13.021], [7.65, 1.052, 6.119], [3.455, 9.087, 14.282], [9.894, 7.629, 8.625], [1.834, 3.416, 15.913], [5.708, 5.776, 7.077], [1.197, 8.036, 6.349], [9.823, 7.715, 12.9], [0.794, 8.129, 7.946], [0.125, 5.529, 6.794], [5.735, 8.124, 10.32], [8.999, 10.402, 8.374], [2.305, 1.253, 7.713], [4.413, 5.839, 10.712], [0.942, 1.291, 5.367], [7.701, 0.554, 7.671], [5.988, 5.991, 8.665], [3.509, 1.893, 8.62], [7.462, 1.89, 11.025], [7.232, 9.565, 12.194], [3.856, 8.427, 12.844], [0.524, 9.231, 5.496], [6.537, 8.211, 11.746], [7.144, 7.801, 16.559], [1.021, 9.979, 13.607], [8.339, 3.732, 8.442], [3.283, 5.587, 11.917], [3.242, 3.494, 8.629], [4.696, 9.592, 7.186], [5.389, 7.23, 6.416], [7.774, 2.646, 6.066], [4.857, 0.524, 6.484], [4.173, 8.086, 7.093], [9.49, 5.401, 11.464], [3.883, 7.493, 8.587], [3.593, 0.827, 5.501], [0.716, 0.789, 12.691], [6.133, 9.107, 16.464], [9.293, 7.011, 11.608], [1.544, 5.079, 7.454], [6.196, 0.616, 5.586], [1.543, 8.649, 15.925], [3.641, 1.652, 12.713], [9.955, 7.546, 10.224], [0.556, 6.672, 5.728], [9.305, 0.403, 9.848], [2.971, 7.139, 12.438], [10.387, 0.167, 5.854], [2.803, 8.039, 6.233], [2.924, 4.26, 7.224], [9.014, 1.456, 11.005], [10.269, 0.291, 7.464], [5.022, 2.698, 21.334], [8.494, 0.916, 21.746], [6.062, 4.468, 22.762], [10.1, 9.401, 19.825], [1.787, 6.214, 23.738], [5.027, 6.181, 21.081], [9.787, 3.192, 16.473], [1.772, 5.975, 19.685], [8.507, 2.509, 14.932], [6.422, 9.874, 18.371], [2.564, 2.7, 21.924], [8.464, 7.957, 21.78], [9.472, 0.965, 23.516], [10.039, 2.768, 19.252], [5.418, 8.151, 18.875], [6.06, 0.967, 22.769], [8.258, 2.715, 23.863], [3.117, 7.966, 23.7], [6.95, 6.22, 22.143], [9.948, 0.946, 15.255], [2.133, 7.984, 19.718], [1.787, 9.711, 23.742], [3.998, 7.979, 21.869], [6.951, 2.716, 22.144], [1.515, 2.757, 20.08], [8.256, 6.21, 23.859], [9.516, 4.028, 13.947], [7.395, 6.36, 20.143], [1.471, 5.154, 17.85], [3.714, 6.153, 18.518], [9.474, 4.466, 23.503], [3.675, 5.781, 15.901], [6.855, 2.88, 18.127], [3.113, 0.963, 23.689], [0.036, 2.707, 22.8], [2.283, 0.761, 15.46], [6.95, 9.717, 22.147], [8.45, 4.551, 21.763], [2.613, 6.272, 21.837], [8.256, 9.711, 23.869], [0.035, 6.213, 22.803], [0.034, 9.711, 22.811], [6.06, 7.967, 22.77], [0.747, 4.46, 24.576], [4.004, 4.424, 21.827], [4.091, 0.962, 21.937], [5.742, 6.082, 18.872], [9.143, 4.505, 19.845], [3.323, 4.375, 17.25], [1.977, 4.867, 11.316], [9.472, 7.966, 23.512], [8.818, 7.913, 19.741], [3.115, 4.467, 23.688], [7.998, 8.29, 17.898], [2.686, 2.349, 18.051], [2.559, 9.638, 21.826], [7.861, 0.927, 18.165], [0.518, 0.586, 18.258], [2.856, 3.201, 14.128], [5.002, 9.718, 21.307], [0.747, 0.966, 24.585], [9.271, 0.9, 19.749], [7.093, 3.156, 16.181], [3.036, 4.265, 20.009], [10.081, 6.411, 19.442], [1.786, 2.712, 23.736], [0.746, 7.96, 24.583], [7.47, 9.687, 20.122], [1.59, 9.923, 19.738], [0.623, 4.491, 20.64], [3.159, 1.058, 20.061], [0.667, 1.027, 20.769], [5.829, 4.823, 14.849], [1.545, 4.792, 13.843], [9.613, 0.712, 12.366], [0.333, 4.14, 12.343], [7.702, 4.217, 10.462], [3.635, 7.917, 16.956], [3.086, 10.098, 18.108], [7.824, 4.623, 18.34], [4.332, 3.238, 15.448], [1.577, 0.559, 11.335], [6.106, 1.219, 12.878], [5.22, 4.106, 18.175], [7.571, 2.739, 20.161], [0.716, 1.719, 16.591], [0.221, 5.17, 15.706], [8.944, 9.435, 14.222], [5.398, 7.866, 12.905], [7.494, 0.764, 14.484], [8.099, 7.501, 15.332], [6.206, 6.504, 16.89], [5.235, 1.151, 18.294]]}, "run_times": ["melt and quench of 2 cells with the learned potential PET-MAD, 64 runs (165 atoms): 2,070 to 5,464 s each on 4 vCPUs (AMD EPYC, Intel Xeon).", "r²SCAN relaxation, 128 runs (165 atoms): 116 to 907 s each on 16 vCPUs (AMD EPYC, Intel Xeon).", "HSE06 single point, 4 runs (165 atoms): 551 to 879 s each on 16 vCPUs (AMD EPYC, Intel Xeon)."]}